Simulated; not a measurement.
{"material": "amorphous Be₀.₇B₀.₃O₀.₈₄N₀.₂₁ on GaN", "family": "amorphous insulators on GaN and silicon carbide", "design": {"channel": "GaN", "host": "Be", "guest": "B", "share": 0.3, "nitrogen": 0.2}, "what": "band alignment of amorphous Be₀.₇B₀.₃O₀.₈₄N₀.₂₁ on GaN(0001)", "method": "The line-up is the mean of 10 stacks in r²SCAN, and the insulator's edges are the median of 6 vibrating cells in dielectric-dependent PBE0. All were quenched with the learned potential PET-MAD. The channel's edges are HSE06's, with spin–orbit coupling. The code is our DFT code, but for the channel's lattice and spin–orbit shift and the permittivity, which are VASP's. The interfaces are abrupt, with no interlayer. A stack has a gap if r²SCAN gives it over 0.3 eV at its one k-point. The others are averaged in, and the barriers are unsound if they are the majority. The optical permittivity is from r²SCAN in VASP.", "check_against_measurements": {"summary": "Barriers for holes were compared with 18 photoemission values from three groups, mostly of simple oxides on GaN. A change of insulator within one group's values was 0.63 eV off, against 1.03 eV for predicting no change, but among the metal oxides alone it was hardly better than predicting no change. Barriers for electrons failed the same check (1.6 eV off, no better than no change), and oxynitrides, the interface's own dipole and the other properties are unchecked.", "properties": {"barrier for holes": {"bar": "missed, with an error in a change of 0.63 eV, where 0.5 was allowed and predicting no change gives 1.03", "least_change_taken_as_resolved": "0.65 eV"}}, "failed": {"barrier for electrons": "an error in a change of 1.63 eV, against a bar of 0.50 and 1.60 for predicting no change"}}, "known_limit": "Against 12 measured cases on GaN and SiC, ten of this method's conduction edges were within about 0.8 eV, as often high as low. MgO's was about 3 eV too low, and that of an oxide of Al and Ti 1.5 eV too high. So a change in the barrier for electrons between insulators was no better than predicting none.", "caveats": ["By our own rule, a cell is partly crystallised if its cations' strongest Bragg peak is over half a perfect crystal's. Glassy ones have 0.15 to 0.4 of it, and some lie between.", "The hybrid's gaps of these glasses can miss those of real films by about 2 eV either way. Silica's is 9.9 eV against a measured 8.9 (Afanas'ev and Stesmans, 2000), and MgO's barriers on GaN are 2.3 eV for holes and 0.1 for electrons, against a measured 1.2 and 2.8 (Supardan and colleagues, 2019)."], "percent_of_stacks_with_a_gap": 80.0, "channel_gap_ev": 3.154, "values": {"electron_barrier_ev": 3.631, "hole_barrier_ev": 0.688, "insulator_gap_ev": 7.473, "density_g_cm3": 2.177, "optical_permittivity": 2.717}, "standard_errors_of_sampling": {"electron_barrier_ev": 0.157, "hole_barrier_ev": 0.145, "insulator_gap_ev": 0.058, "density_g_cm3": 0.033, "optical_permittivity": 0.036}, "partly_crystallised_but_counted_with_the_rest": {"stacks": "0 of 10", "cells_of_the_glass": "0 of 6"}, "definitions": "The barrier for holes is the channel's valence edge less the insulator's, and that for electrons is the insulator's conduction edge less the channel's. By our own rule, the glass's valence edge passes over one filled level for every 20 anions, which in oxides usually puts it 0.2 to 0.7 eV under the highest, and with nitrogen can put it further. Its conduction edge passes over up to as many empty levels that are spread over fewer than ten atoms.", "run_times": ["r²SCAN and HSE06 on the channel's crystal in our DFT code (4 atoms): 11 s on 16 vCPUs (Intel Xeon).", "melt, quench and vibrations of the glass with PET-MAD, 6 runs (151 atoms): 2,880 to 4,145 s each on 4 vCPUs (AMD EPYC).", "r²SCAN relaxation of the glass in our DFT code, 6 runs (151 atoms): 141 to 444 s each on 16 vCPUs (Intel Xeon).", "levels of the glass in our DFT code, once with HSE06 and twice with dielectric-dependent PBE0, 6 runs (151 atoms): 191 to 449 s each on 16 vCPUs (Intel Xeon).", "melt and quench of the insulator on the channel with PET-MAD, 10 runs (334 atoms): 776 to 3,225 s each on 16 vCPUs (AMD EPYC, Intel Xeon).", "r²SCAN relaxation of the stack in our DFT code, 10 runs (424 atoms): 281 to 1,135 s each on 16 vCPUs (Intel Xeon)."]}